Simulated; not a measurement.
{"film": "amorphous In–Zn oxide (In:Zn = 1:5)", "defect": "an oxygen vacancy", "method": "Plane-wave PAW DFT in VASP 6.6.1, with the potentials In_d, Ga_d_GW, Zn, O and H, at 450 eV, in a periodic amorphous cell of about 72 metal atoms, made self-consistent at the one k-point (¼, ¼, ¼). Each run begins with a rough one in PBEsol, which in a charged cell gives a BRMIX warning, as it starts from neutral atoms. Every run is a single point at a structure that r²SCAN relaxed in our DFT code, in a cell that a learned potential had quenched. A defect's structure is a minimum from a search about one site. It needn't be the lowest there, nor its charge the stable one. The cell has one defect for about 100 O, and a uniform background cancels any charge. Its O are matched to the perfect film's by the least movement, which also names any vacant site, and a distance from the defect is from the nearest of that site and its H. The O K edge is the absorption of X-rays by one O's 1s electron, in the dipole approximation, as the mean of three polarisations. The cell is made self-consistent, without spin, with a whole 1s electron or half of one taken from that O and from the cell, in the meta-GGA r²SCAN or LAK. With that density held, the empty levels are found at four special k-points. A line's energy is its level, plus the cost in total energy of the whole hole in the same functional, plus one constant for each method, which puts crystalline ZnO's highest peak at 537.6 eV, the median of seven published spectra, which span 1.1 eV. Lines are Gaussians, 1 eV wide at half height, and there are no vibrations or excitations of a second electron. Everything is for 528 to 548 eV. The edge is where the cross-section first reaches 0.25 Mb, the mean energy is weighted by it, and a peak is a maximum that stands out by 3% of the highest. An initial-state shift is the depth of r²SCAN's 1s level with no hole, less the mean in the perfect cell. For that, the levels of the half of the atoms that lie furthest from the defect are aligned with the perfect cell's. The O is the hydroxyl's, or at a vacancy the one within 4 Å whose level the vacancy changes most, up or down. It's compared with the O at the same site of the perfect film. A film's spectrum would be the mean over all its O. The initial-state shifts aren't corrected for the charged defect's periodic images or background. In, Ga and Zn count as bonded to O within 2.65, 2.35 and 2.5 Å, and to H within 2.45, 2.2 and 2.25, and H to O within 1.3.", "film's_making": "The film is modelled by 6 cubic, periodic and stoichiometric cells of 150 atoms, with no surface and no hydrogen of their own. A learned potential cooled each from a melt, at 30 K/ps from 1,900 to 700 K, at no pressure. Most compositions were cooled more slowly, but those like this one then tend to crystallise. 2 more of this film's cells were dropped for beginning to crystallise. r²SCAN relaxed the cells to zero pressure, though a cube keeps a shear stress of about 1 GPa, and aged them: it put a vacancy (neutral, and +2) or a proton at each O, or a hydride beside each metal atom, relaxed, undid that and relaxed again, and kept any form that was over 0.04 eV lower with no O–O or metal–metal bond. A wider search can still find lower ones. A sputtered or ALD film isn't made so, and its structure may differ.", "known_errors": "At three sites in r²SCAN with a whole hole, a 3×3×3 mesh in place of the four k-points changed the cross-section by 1% on average, and moved the edge and peaks by at most 0.1 eV, though a faint peak can come or go. No larger cell was tried, and no second code has repeated a spectrum.", "lab_check": "Six measured peaks of crystalline β-Ga₂O₃, In₂O₃ and Mg(OH)₂ were compared with our nearest ones. On the scale that we had fixed beforehand, from the highest peaks of ZnO and MgO, r²SCAN's with a whole hole were 1.0 eV off on average, or 30% of the peaks' spacing, which misses our bar of 15%. That matched different peaks of MgO, so after seeing the spectra we set the scale here on ZnO alone. On it the miss is 0.5 eV (15%) with a whole hole in either functional, which is no fresh test. Half a hole does as well on the oxides, but gives no separate first peak in the hydroxide. The heights weren't checked, and we found no measured spectrum of a film like these or of a defect.", "series": "O K edges: oxygen vacancies in amorphous In–Zn oxide (In:Zn = 1:5)", "cell": {"name": "cell 3, site 78", "atoms_with_no_defect": "In12 Zn60 O78", "side_Å": 12.24, "film's_density_g/cm³": 5.92}, "charge": "+2", "metals_about_the_vacant_site_in_the_perfect_film": "In3Zn", "atoms_within_4_Å_of_the_defect_or_described_below,_by_their_numbers_in_this_cell,_xyz_in_Å": "the vacant site: 0.00 0.00 0.00; O 82: 0.66 0.88 -2.04; In 1: 0.58 2.23 -0.42; In 0: -0.29 0.18 2.33; O 120: 1.03 1.59 1.46; In 7: -1.30 0.15 -2.37; Zn 13: 2.63 -0.76 0.35; O 87: 1.68 -1.02 2.00; O 88: -2.48 0.52 1.88; Zn 29: -1.62 -2.64 -0.75; O 131: -1.16 -1.84 -2.41; O 112: -1.00 -1.75 2.69; O 114: -1.17 3.13 -0.94; O 80: -3.19 0.53 -1.50; Zn 64: 2.66 0.53 -2.41; Zn 54: -3.62 -0.03 0.39; O 132: 3.55 0.57 -0.64; O 77: -3.09 -1.98 0.28; O 96: 2.81 -2.35 -0.86; O 84: -0.22 -3.77 0.06; Zn 55: 0.65 -2.77 2.75", "O": "atom 82", "is": "the most changed O within 4 Å", "neighbours_(and_how_many_O_each_metal_has)": "Zn at 2.07 Å (4 O), In at 2.11 Å (4 O), In at 2.12 Å (4 O), Zn at 2.23 Å (4 O)", "from_the_defect_Å": 2.32, "in_the_perfect_film": "Zn at 1.97 Å (4 O), Zn at 2.01 Å (4 O), In at 2.11 Å (5 O), In at 2.22 Å (5 O)", "moved_from_there_Å": 0.38, "initial-state_shift_in_r²SCAN_eV": 0.81, "of_which_the_change_from_the_perfect_film_eV": 0.79, "absorption_in_the_perfect_film": {"cross-section_in_Mb_at_every_0.5_eV_from_528_eV": {"r²SCAN, whole hole": "0.00 0.00 0.00 0.00 0.01 0.04 0.11 0.22 0.40 0.55 0.65 0.71 0.73 0.73 0.78 0.83 0.79 0.78 0.83 0.84 0.80 0.80 0.76 0.64 0.51 0.41 0.38 0.41 0.42 0.42 0.41 0.42 0.45 0.46 0.43 0.40 0.38 0.35 0.34 0.33 0.32", "r²SCAN, half a hole": "0.00 0.00 0.00 0.01 0.03 0.09 0.17 0.30 0.45 0.57 0.66 0.68 0.69 0.76 0.85 0.87 0.84 0.89 0.97 0.99 1.00 1.02 0.95 0.81 0.64 0.52 0.52 0.53 0.52 0.51 0.51 0.55 0.56 0.52 0.48 0.46 0.44 0.42 0.39 0.38 0.40", "LAK, whole hole": "0.00 0.00 0.00 0.00 0.01 0.05 0.12 0.23 0.41 0.55 0.65 0.72 0.73 0.71 0.74 0.78 0.75 0.74 0.79 0.80 0.77 0.76 0.74 0.62 0.49 0.40 0.36 0.39 0.41 0.40 0.40 0.40 0.44 0.46 0.42 0.39 0.37 0.35 0.33 0.32 0.31"}, "peaks_in_eV_(and_Mb)": {"r²SCAN, whole hole": "535.5 (0.83), 537.2 (0.85), 544.3 (0.47)", "r²SCAN, half a hole": "535.3 (0.88), 538.4 (1.02), 543.8 (0.56)", "LAK, whole hole": "535.5 (0.78), 537.3 (0.81), 544.4 (0.46)"}, "edge_eV": {"r²SCAN, whole hole": 531.6, "r²SCAN, half a hole": 531.31, "LAK, whole hole": 531.56}, "mean_energy_eV": {"r²SCAN, whole hole": 538.63, "r²SCAN, half a hole": 538.8, "LAK, whole hole": 538.61}}, "absorption_with_the_defect": {"cross-section_in_Mb_at_every_0.5_eV_from_528_eV": {"r²SCAN, whole hole": "0.00 0.00 0.00 0.00 0.02 0.13 0.23 0.29 0.52 0.70 0.68 0.79 0.88 0.87 0.81 0.89 0.97 0.86 0.80 0.79 0.70 0.57 0.53 0.47 0.39 0.34 0.32 0.30 0.29 0.29 0.28 0.29 0.34 0.42 0.41 0.36 0.37 0.39 0.40 0.38 0.35", "r²SCAN, half a hole": "0.00 0.00 0.00 0.01 0.06 0.19 0.29 0.42 0.59 0.63 0.69 0.81 0.87 0.89 0.99 1.15 1.09 1.02 1.06 1.05 0.89 0.80 0.72 0.60 0.49 0.44 0.41 0.38 0.37 0.34 0.33 0.38 0.46 0.46 0.42 0.42 0.43 0.43 0.43 0.40 0.35", "LAK, whole hole": "0.00 0.00 0.00 0.00 0.05 0.18 0.23 0.28 0.54 0.70 0.68 0.78 0.87 0.84 0.79 0.87 0.95 0.85 0.77 0.74 0.65 0.55 0.51 0.46 0.38 0.32 0.30 0.28 0.27 0.28 0.27 0.28 0.33 0.41 0.40 0.36 0.37 0.40 0.40 0.37 0.33"}, "peaks_in_eV_(and_Mb)": {"r²SCAN, whole hole": "534.1 (0.89), 535.9 (0.97), 544.7 (0.43), 546.8 (0.40)", "r²SCAN, half a hole": "535.6 (1.15), 537.2 (1.08), 544.2 (0.47)", "LAK, whole hole": "534.1 (0.88), 535.9 (0.95), 544.7 (0.42), 546.7 (0.40)"}, "edge_eV": {"r²SCAN, whole hole": 531.24, "r²SCAN, half a hole": 530.77, "LAK, whole hole": 531.39}, "mean_energy_eV": {"r²SCAN, whole hole": 538.11, "r²SCAN, half a hole": 538.16, "LAK, whole hole": 538.07}}, "change_from_the_perfect_film_eV": {"edge": {"r²SCAN, whole hole": -0.35, "r²SCAN, half a hole": -0.54, "LAK, whole hole": -0.18}, "mean energy": {"r²SCAN, whole hole": -0.52, "r²SCAN, half a hole": -0.64, "LAK, whole hole": -0.54}}, "run_times": ["r²SCAN ground state, with core levels and field gradients, in VASP, 2 runs (149 to 150 atoms): 358 to 383 s each on 16 vCPUs (AMD EPYC, Intel Xeon).", "r²SCAN single point with a core hole, and its absorption at that density, in VASP, 2 runs (149 to 150 atoms): 821 to 1,267 s each on 16 vCPUs (Intel Xeon).", "r²SCAN single point with half a core hole, and its absorption at that density, in VASP, 2 runs (149 to 150 atoms): 1,014 to 2,035 s each on 16 vCPUs (AMD EPYC).", "LAK single point with a core hole, and its absorption at that density, in VASP, 2 runs (149 to 150 atoms): 1,188 to 1,661 s each on 16 vCPUs (AMD EPYC, Intel Xeon).", "LAK ground state, with core levels and field gradients, in VASP, 2 runs (149 to 150 atoms): 447 to 459 s each on 16 vCPUs (AMD EPYC)."]}